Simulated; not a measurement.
{"formula": "Ag2MgSiS4", "space_group": "I-4", "property": "point defect", "of": {"defect": "Mg vacancy"}, "method": {"name": "HSE06 supercell at one k-point, with the atoms held where r²SCAN left them after a search in PBEsol, and corrected for its size", "program": "VASP 6.6.1, with our DFT code for the band gap and the permittivities, and pydefect 0.10.1 for the correction"}, "notes": ["Charges from +4 to −2 were calculated, in a supercell of 48 atoms whose images lie 10.5 Å apart. There, at one mean-value k-point, away from Γ, VASP relaxed 32 defect structures with PBEsol, and then, with r²SCAN, the best at each charge that the defect held. A relaxation stops, often at its first step in the second functional, once it is predicted to gain under 4 meV more in the first or 8 meV in the second, and that gain is counted. One that runs out of steps may have up to 50 meV left. The size correction (after Kumagai and Oba) uses a static permittivity of 7.3 to 7.9 by axis.", "Only the nearest neighbours are listed, so longer bonds may be left out.", "The remaining notes are on the crystal's structure and ground state.", "r²SCAN puts Cu's and Ag's filled d levels too high, so such a compound's gap is typically 0.6 to 1.1 eV too narrow, and can close."], "caution": "Some of these results are doubtful; see the notes after them.", "values": {"host_band_gap_eV": 2.93, "stable_charges": [2, 0, -1, -2], "further_charges_may_be_stable": true, "transition_levels": [{"charges": "+2/0", "above_valence_band_eV": 0.16, "below_conduction_band_eV": 2.77}, {"charges": "0/-1", "above_valence_band_eV": 0.83, "below_conduction_band_eV": 2.1}, {"charges": "-1/-2", "above_valence_band_eV": 0.93, "below_conduction_band_eV": 2.0}]}, "structure": {"cell": {"a": 5.714, "c": 10.617}, "sites": [["Ag", "2a", 0, 0, 0], ["Ag", "2c", 0, 0.5, 0.25], ["Mg", "2b", 0, 0, 0.5], ["Si", "2d", 0, 0.5, 0.75], ["S", "8g", 0.2088, 0.276, 0.6348]], "relaxed_in": "r²SCAN", "starting_structure": "a calculated one from the Alexandria database"}, "ground_state": {"method": "r²SCAN", "program": "our DFT code", "energy_above_hull_meV_per_atom": 6, "magnetic_order": "none"}, "notes_on_the_results": {"notes": ["VASP then ran HSE06 on five of the defect's structures and on the perfect cell, with the atoms held. Those are the states that were stable in r²SCAN or might become so, and the hybrid hasn't tested any other charge. The valence-band top is the perfect cell's highest level, moved by r²SCAN's step from its k-point to the true top, and the gap of 2.9 eV is HSE06's by our DFT code.", "A hybrid can put a charge's structures and spins in another order than r²SCAN does, and tends to favour bonds between anions. So any other one that r²SCAN had relaxed was to be repeated too, if by r²SCAN's differences of energy it would come within 0.2 eV of being stable in HSE06, within 0.5 eV at a charge that HSE06 hadn't yet run, or within 0.8 eV where it has more such bonds than r²SCAN's choice. None came so near.", "As the Fermi level rises through the gap, the defect's charge goes from +2 to 0, then −1, then −2. (+2/0) lies 0.16 eV above the valence-band top and 2.77 eV below the conduction-band bottom. It takes more than one electron at once, but there the charge +1 lies 0.01 eV higher, so near that a negative U isn't shown. (0/−1) lies 0.83 eV above the valence-band top and 2.10 eV below the conduction-band bottom. (−1/−2) lies 0.93 eV above the valence-band top and 2.00 eV below the conduction-band bottom.", "At a charge of −2, its 4 nearest S (at first 2.44 Å away) move about 0.15 Å inwards. At a charge of −1, with one unpaired electron and 55% of the atoms' spin on six S and two Ag, its 4 nearest S (at first 2.44 Å away) move about 0.1 Å inwards. At a charge of 0, its 4 nearest S (at first 2.44 Å away) move by 0.1 to 0.6 Å inwards, and two S have formed a bond of 2.11 Å. At a charge of +2, one S atom nearby moves 2.2 Å, into the empty site, and then has 2 S at 2.07 to 2.14 Å.", "Where this defect's charge is +2, an atom has left its site, or a carrier lies some way off, so the defect has no clear centre. The size correction's point charge is then put at whichever of several places, among the defect's parts, makes the correction largest. One point charge describes so extended a defect only roughly, so that energy and its levels are less sure.", "At a charge of +1 and 0 at least one starting structure didn't settle, or rearranged the whole cell, and is left out. At a charge of 0 or above, the vacancy's holes can bond the anions around it in many ways. So further starting structures brought those anions together, or moved one towards the empty site. The most promising new structures, if any, were also relaxed in r²SCAN, and count where it finds them clearly lower. A still lower one isn't ruled out. That near the valence-band top, and at so high a charge, (+2/0) may not lie in the gap at all, given the error of the correction for the cell's size.", "The charge −1 is stable by only 0.05 eV, which is within this method's error, so it may not be stable at all. HSE06 often makes so wide a gap too narrow, by a few tenths of an eV or, in the widest, by over 2 eV, so levels may lie further from one edge or both than is given, and one just inside the true gap may be missed."], "on_the_method": {"known_error": "This sort of defect wasn't checked systematically, but donors' levels deeper than 0.1 eV were 0.3 eV from measured ones on average, and anion vacancies' 0.5 eV."}}, "run_times": {"this_property": ["Our DFT code, r²SCAN single point (8 atoms, 4×4×4 k-mesh): 7 s on 4 vCPUs (Intel Xeon).", "Our DFT code, HSE06 single point with band energies (8 atoms, 4×4×4 k-mesh, bands at 1 k-point): 26 s on 16 vCPUs (Intel Xeon).", "Our DFT code, r²SCAN single point with band energies (8 atoms, 5×5×5 k-mesh, bands at 4 k-points): 6 s on 4 vCPUs (Intel Xeon).", "Our DFT code, r²SCAN DFPT Γ-point phonons, permittivity and Born charges with their ground state (8 atoms, 5×5×5 k-mesh, further k-points of its own for the field's response): 38 s on 16 vCPUs (Intel Xeon).", "pydefect, finite-size charge corrections, 41 runs: 2 to 4 s each on 4 vCPUs (AMD EPYC), summing to 1.9 min.", "Its runs, timed or not, include those on the perfect crystal, and the semilocal search for the defect's structures."]}}